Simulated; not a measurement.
{"formula": "CsEuZnSe3", "space_group": "Cmcm", "property": "Mössbauer parameters", "of": {"nucleus": "151Eu"}, "method": {"name": "r²SCAN+rVV10", "program": "dft", "known_error": "In our tests its isomer shifts missed 26 measured ones by 1.3 mm/s on average, of a range of 14."}, "notes": ["The parameters are for atoms at rest. Velocities are for the γ ray of 21.54 keV. The coupling is eQVzz, for the ground level's tabulated quadrupole moment Q of +903 mb (Stone, IAEA, INDC(NDS)-0833, 2021).", "The isomer shift is against EuF₃, from the density at the nucleus by a straight line that is fitted to the measured shifts of 26 sites. It spreads the shifts of Eu(II) about half as widely again as they are measured. For Eu(III) it has held only in oxides and a fluoride. Beside Cl and Br, r²SCAN left that ion partly divalent, and its shift 4 mm/s too low. We haven't compared this nucleus's calculated couplings with measured ones.", "Spin–orbit coupling is left out, which can move the gradients at and beside Eu. In our tests it moved some heavy elements' by next to nothing, and Bi's in Bi₂Se₃ by over half.", "The gradients are those of the magnetic state, whose order, uneven filling of the orbitals or slight distortion can give a site a gradient or an asymmetry that the structure's symmetry forbids.", "In a metal, Eu that is really trivalent or of intermediate valence can come out too nearly divalent, with a shift that is several mm/s too low.", "The remaining notes are on the crystal's structure and ground state.", "r²SCAN puts Eu's filled 4f levels too high, which narrows the gap of a compound of divalent Eu or closes it, and its volume can be 5% too small."], "caution": "The crystal's structure or ground state is in some doubt; see the notes after the results.", "structure": {"cell": {"a": 4.204, "b": 15.626, "c": 11.234}, "sites": [["Cs", "4c", 0, 0.261, 0.25], ["Eu", "4a", 0, 0, 0], ["Zn", "4c", 0, 0.5412, 0.25], ["Se", "4c", 0, 0.9476, 0.25], ["Se", "8f", 0, 0.3786, 0.5644]], "relaxed_in": "r²SCAN+rVV10", "starting_structure": "a calculated one, made by putting other elements into a structure from the Materials Project or the Crystallography Open Database and relaxing it with the learned potential PET-OMat"}, "values": {"sites": {"Eu": {"isomer_shift_mm_per_s": -3.4, "quadrupole_coupling_mm_per_s": null}}}, "ground_state": {"method": "r²SCAN+rVV10", "program": "dft", "energy_above_hull_meV_per_atom": 22, "magnetic_order": "antiferromagnetic", "kind_of_order_is_decided_in_this_method": false}, "notes_on_the_results": {"notes": ["At Eu the calculation gives a quadrupole coupling eQVzz of +3.17 mm/s, from Vzz = +2.52 at 53° to its shortest bond (to Se) and η = 0.20 (a coarser mesh of k-points changes it by 0.20 mm/s), with Vzz in 10²¹ V/m².", "No quadrupole coupling is given as a value, since the f shell isn't half full, and this calculation can't be relied on for which of its orbitals are filled.", "No hyperfine field is given, since in our tests at Eu and Gd its contact part was 3 to 8 times the whole measured field.", "The remaining notes are on the crystal's structure and ground state.", "The magnetic order is undecided, since the lowest states are too close to rank with confidence.", "r²SCAN+rVV10 can choose the wrong magnetic order in a metal."]}, "run_times": {"this_property": ["r²SCAN+rVV10 single point with electric field gradients, 2 runs (24 atoms, spin-polarised): 2.1 min (264 k-points) and 2.3 min (144 k-points) on 16 vCPUs (AMD EPYC)."]}}